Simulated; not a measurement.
{"material": "RuAl(110) on W₂C(111) (ζ-Fe₂N structure)", "family": "metal films on conducting carbides and nitrides", "design": {"metal": "RuAl(110)", "substrate": "W2C(111)"}, "interface": "RuAl(110) on W₂C(111) (ζ-Fe₂N structure)", "metal_structure": "caesium chloride", "model": "A clean film on a clean face, at 0 K. It is strained to a common cell with at least six of its atoms to a layer, and never to a smaller one or a multiple of that, even where the two lattices match, so it usually meets the face at many different sites. The work of adhesion is the work to part them, or twice the metal's surface energy if that is less. The contact angle follows from it by the Young–Dupré equation.", "method": "r²SCAN+rVV10 with PAW at 450 eV, in the DFT code. The learned potential PET-MAD searched for the face's reconstruction and the film's placing, and DFT relaxed the lowest that it found, with the ceramic's lower half held and the film's outer layers rigid. There is no dipole correction. Each material's crystal and surface energy, and an insulator's band edges, were calculated once beforehand, and aren't among this design's timed runs.", "check_against_measurements": {"summary": "The work of adhesion was compared with published wetting, mostly read at second hand (Samsonov 1980, Xiao 1996, Nicholas 1998, Frage 2002, and others). Nearly all is of liquid drops, whose works were divided by 0.78, the median ratio of the liquids' measured tensions to the calculated surface energies. Only six pairs on these crystals were scored, too few for a verdict. Changes between Ag, Cu, Co and Ni on TiN were 0.89 J/m² off, against 1.68 for predicting none. The one change of substrate was 2.7 J/m² off, against a single doubtful angle for Co on ZrN, so the least change is supported only for a change of metal. On TiN and TiC, Ag, Cu, Co and Sn came out 0.5 to 1.2 J/m² too high. Pairs that reacted in the laboratory or were disputed were left out, though some are allowed here, such as Co on TiC. The angle was not scored, and the height is unchecked. Those six are all on the rock salt structure. Two that were found later, Cu on Mo₂C and Ag on Ti₂SnC, were missed by 0.1 and 0.2 J/m². The second was calculated to wet fully, so its value is just twice silver's surface energy. The other structures are unchecked, as are films of Sb, Bi and compounds.", "properties": {"work of adhesion": {"bar": "missed, with an error in a change of 1.30 J/m² where at most 0.45 was allowed, on 4 independent changes where 8 were needed", "least_change_taken_as_resolved": "1.5 J/m²"}}}, "warnings": ["The film is perfectly ordered, and none of its elements is let gather at a face. Its contact angle is only formal."], "work_of_adhesion_J_per_m2": 3.67, "work_to_part_J_per_m2": 3.67, "work_to_part_before_sides_relax_J_per_m2": 4.6, "work_to_part_by_PET_MAD_J_per_m2": 3.21, "contact_angle_degrees": 69, "metal_surface_energy_J_per_m2": 2.7, "ceramic_surface_energy_mean_of_both_faces_J_per_m2": 3.06, "first_layer_above_highest_ceramic_atom_angstrom": 1.79, "first_layer_to_nearest_ceramic_atom": {"Al–W": {"least_angstrom": 2.46, "mean_angstrom": 2.79}, "Al–C": {"least_angstrom": 2.27, "mean_angstrom": 3.13}, "Ru–W": {"least_angstrom": 2.39, "mean_angstrom": 2.59}, "Ru–C": {"least_angstrom": 2.07, "mean_angstrom": 2.92}}, "in_the_top_angstrom_of_a_cell_of_the_bare_face": "3 W and 3 C", "area_angstrom2": 147.2, "film_principal_strains": [0.0283, -0.0483], "angle_as_laid_between_film_shortest_in_plane_bond_and_face_shortest_repeat_degrees": 0.0, "k_mesh": [2, 2, 1], "crystals": ["W₂C is indexed in Pbcn, with a = 4.710 Å, b = 6.064 Å, c = 5.195 Å, as DFT relaxed it. It started from the Materials Project's entry mp-2034, which PET-MAD relaxed first.", "RuAl is indexed in Pm-3m, with a = 2.977 Å, as DFT relaxed it. It started from the Crystallography Open Database's entry 1527371, which PET-MAD relaxed first."], "structure_relaxed_by_PET_MAD": {"cell_angstrom": [[-10.176, 6.997, 0.0], [-10.861, -6.997, 0.0], [0.0, 0.0, 27.345]], "elements": ["W", "W", "W", "W", "W", "W", "C", "C", "C", "C", "C", "C", "W", "W", "W", "W", "W", "W", "C", "C", "C", "C", "C", "C", "W", "W", "W", "W", "W", "W", "W", "W", "W", "W", "W", "W", "W", "W", "W", "W", "W", "W", "C", "C", "C", "C", "C", "C", "W", "W", "W", "W", "W", "W", "C", "C", "C", "C", "C", "C", "W", "W", "W", "W", "W", "W", "W", "W", "W", "W", "W", "W", "W", "W", "W", "W", "W", "W", "C", "C", "C", "C", "C", "C", "W", "W", "W", "W", "W", "W", "C", "C", "C", "C", "C", "C", "W", "W", "W", "W", "W", "W", "W", "W", "W", "W", "W", "W", "Al", "Al", "Al", "Al", "Al", "Al", "Al", "Al", "Al", "Al", "Al", "Al", "Ru", "Ru", "Ru", "Ru", "Ru", "Ru", "Ru", "Ru", "Ru", "Ru", "Ru", "Ru", "Al", "Al", "Al", "Al", "Al", "Al", "Al", "Al", "Al", "Al", "Al", "Al", "Ru", "Ru", "Ru", "Ru", "Ru", "Ru", "Ru", "Ru", "Ru", "Ru", "Ru", "Ru", "Al", "Al", "Al", "Al", "Al", "Al", "Al", "Al", "Al", "Al", "Al", "Al", "Ru", "Ru", "Ru", "Ru", "Ru", "Ru", "Ru", "Ru", "Ru", "Ru", "Ru", "Ru", "Al", "Al", "Al", "Al", "Al", "Al", "Al", "Al", "Al", "Al", "Al", "Al", "Ru", "Ru", "Ru", "Ru", "Ru", "Ru", "Ru", "Ru", "Ru", "Ru", "Ru", "Ru"], "positions_angstrom": [[-3.513, -0.291, 5.623], [-17.538, -0.291, 5.623], [-10.526, -0.291, 5.623], [-11.383, 4.711, 5.773], [-15.232, -2.286, 5.773], [-8.219, -2.286, 5.773], [-11.822, 1.266, 5.622], [-4.809, 1.266, 5.622], [-18.834, 1.266, 5.622], [-13.462, 4.571, 5.5], [-17.311, -2.426, 5.5], [-10.298, -2.426, 5.5], [-5.278, -2.539, 6.158], [-8.442, 4.457, 6.158], [-12.291, -2.539, 6.158], [-13.206, 2.601, 6.373], [-6.193, 2.601, 6.373], [-10.042, -4.396, 6.373], [-9.911, 6.001, 6.308], [-13.76, -0.995, 6.308], [-6.747, -0.995, 6.308], [-8.292, 2.38, 6.342], [-12.141, -4.617, 6.342], [-15.304, 2.38, 6.342], [-10.363, 2.369, 6.717], [-14.212, -4.628, 6.717], [-7.2, -4.628, 6.717], [-8.231, 0.372, 6.924], [-1.218, 0.372, 6.924], [-15.243, 0.372, 6.924], [-12.348, 0.063, 7.44], [-5.336, 0.063, 7.44], [-19.361, 0.063, 7.44], [-3.042, -1.857, 7.73], [-17.068, -1.857, 7.73], [-10.055, -1.857, 7.73], [-10.394, 4.931, 8.267], [-14.243, -2.066, 8.267], [-7.23, -2.066, 8.267], [-15.178, 3.022, 8.517], [-8.165, 3.022, 8.517], [-12.014, -3.974, 8.517], [-10.246, 2.855, 8.732], [-14.095, -4.141, 8.732], [-7.082, -4.141, 8.732], [-1.654, -0.592, 8.719], [-15.679, -0.592, 8.719], [-8.666, -0.592, 8.719], [-12.328, 2.727, 8.983], [-5.315, 2.727, 8.983], [-9.164, -4.27, 8.983], [-10.08, 0.824, 9.302], [-3.067, 0.824, 9.302], [-17.092, 0.824, 9.302], [-13.748, 4.201, 9.532], [-6.735, 4.201, 9.532], [-10.584, -2.795, 9.532], [-12.166, 0.703, 9.532], [-5.153, 0.703, 9.532], [-19.178, 0.703, 9.532], [-14.255, 0.563, 9.735], [-7.228, 0.555, 9.693], [-11.087, -6.434, 9.741], [-5.06, -1.366, 10.042], [-19.064, -1.368, 10.059], [-12.084, -1.366, 10.035], [-12.259, 5.319, 10.527], [-16.129, -1.647, 10.558], [-9.1, -1.69, 10.509], [-10.106, 3.54, 10.733], [-13.902, -3.409, 10.71], [-6.95, -3.493, 10.751], [-14.243, 3.179, 11.238], [-7.194, 3.173, 11.28], [-11.046, -3.796, 11.266], [-11.981, 1.281, 11.576], [-4.913, 1.274, 11.507], [-18.986, 1.241, 11.587], [-14.111, 1.072, 11.708], [-7.074, 1.057, 11.642], [-10.92, -5.938, 11.711], [-14.068, 3.872, 13.319], [-6.952, 3.692, 13.497], [-10.877, -3.104, 13.489], [-9.181, 0.925, 11.93], [-2.172, 0.919, 11.989], [-16.226, 0.958, 11.987], [-10.05, 5.999, 12.399], [-13.958, -0.923, 12.433], [-6.874, -1.009, 12.239], [-10.543, 2.392, 12.566], [-3.526, 2.404, 12.502], [-7.454, -4.681, 12.756], [-1.98, -1.069, 12.601], [-16.032, -0.99, 12.761], [-8.997, -1.034, 12.581], [-4.07, -1.127, 12.728], [-18.102, -1.31, 12.746], [-11.025, -1.063, 13.138], [-11.996, 3.856, 13.0], [-15.802, -3.144, 12.937], [-8.834, -3.102, 12.956], [-9.024, 3.553, 13.305], [-12.971, -3.402, 13.353], [-5.939, -3.386, 13.286], [-13.878, 1.795, 13.617], [-6.645, 1.561, 13.569], [-10.825, -5.226, 13.584], [-34.746, -0.052, 15.514], [-31.219, 2.436, 15.548], [-38.296, -2.223, 15.414], [-33.087, -2.248, 15.633], [-29.542, 0.111, 15.427], [-25.783, 2.376, 15.493], [-31.345, -4.526, 15.891], [-27.938, -2.222, 15.472], [-24.224, 0.019, 15.425], [-36.54, 2.319, 15.631], [-32.755, 4.754, 15.59], [-39.887, 0.128, 15.243], [-37.235, -0.006, 14.706], [-33.725, 2.342, 15.643], [-30.23, 4.911, 15.381], [-35.644, -2.355, 15.285], [-32.166, 0.086, 15.337], [-28.663, 2.533, 15.532], [-33.949, -4.677, 15.522], [-30.553, -2.243, 15.376], [-26.824, 0.038, 15.282], [-28.877, -4.552, 15.069], [-25.158, -2.367, 15.267], [-21.48, 0.123, 15.446], [-36.553, -1.104, 17.523], [-32.908, 1.228, 17.695], [-29.334, 3.639, 17.669], [-34.938, -3.429, 17.584], [-31.298, -1.053, 17.591], [-27.657, 1.238, 17.577], [-33.242, -5.773, 17.682], [-29.632, -3.408, 17.587], [-26.05, -1.1, 17.567], [-38.182, 1.238, 17.547], [-34.61, 3.594, 17.642], [-30.967, 5.918, 17.666], [-35.581, 1.22, 17.611], [-31.924, 3.607, 17.654], [-39.145, -1.071, 17.5], [-33.941, -1.082, 17.627], [-30.294, 1.265, 17.605], [-26.688, 3.582, 17.554], [-32.292, -3.393, 17.704], [-28.683, -1.072, 17.55], [-25.048, 1.218, 17.573], [-27.053, -3.413, 17.59], [-23.433, -1.081, 17.598], [-30.562, -5.808, 17.653], [-34.744, 0.08, 19.74], [-31.123, 2.412, 19.74], [-38.364, -2.252, 19.74], [-33.104, -2.252, 19.74], [-29.484, 0.08, 19.74], [-25.864, 2.412, 19.74], [-31.465, -4.585, 19.74], [-27.845, -2.252, 19.74], [-24.224, 0.08, 19.74], [-36.382, 2.412, 19.74], [-32.762, 4.744, 19.74], [-40.003, 0.08, 19.74], [-37.373, 0.08, 19.74], [-33.753, 2.412, 19.74], [-30.132, 4.744, 19.74], [-35.734, -2.252, 19.74], [-32.114, 0.08, 19.74], [-28.493, 2.412, 19.74], [-34.095, -4.585, 19.74], [-30.475, -2.252, 19.74], [-26.854, 0.08, 19.74], [-28.836, -4.585, 19.74], [-25.215, -2.252, 19.74], [-21.595, 0.08, 19.74], [-36.554, -1.086, 21.845], [-32.933, 1.246, 21.845], [-29.313, 3.578, 21.845], [-34.915, -3.419, 21.845], [-31.294, -1.086, 21.845], [-27.674, 1.246, 21.845], [-33.276, -5.751, 21.845], [-29.655, -3.419, 21.845], [-26.035, -1.086, 21.845], [-38.193, 1.246, 21.845], [-34.572, 3.578, 21.845], [-30.952, 5.91, 21.845], [-35.563, 1.246, 21.845], [-31.942, 3.578, 21.845], [-39.183, -1.086, 21.845], [-33.924, -1.086, 21.845], [-30.304, 1.246, 21.845], [-26.683, 3.578, 21.845], [-32.285, -3.419, 21.845], [-28.664, -1.086, 21.845], [-25.044, 1.246, 21.845], [-27.026, -3.419, 21.845], [-23.405, -1.086, 21.845], [-30.646, -5.751, 21.845]]}, "structure_relaxed_by_DFT": {"cell_angstrom": [[-10.176, 6.997, 0.0], [-10.861, -6.997, 0.0], [0.0, 0.0, 27.345]], "elements": ["W", "W", "W", "W", "W", "W", "C", "C", "C", "C", "C", "C", "W", "W", "W", "W", "W", "W", "C", "C", "C", "C", "C", "C", "W", "W", "W", "W", "W", "W", "W", "W", "W", "W", "W", "W", "W", "W", "W", "W", "W", "W", "C", "C", "C", "C", "C", "C", "W", "W", "W", "W", "W", "W", "C", "C", "C", "C", "C", "C", "W", "W", "W", "W", "W", "W", "W", "W", "W", "W", "W", "W", "W", "W", "W", "W", "W", "W", "C", "C", "C", "C", "C", "C", "W", "W", "W", "W", "W", "W", "C", "C", "C", "C", "C", "C", "W", "W", "W", "W", "W", "W", "W", "W", "W", "W", "W", "W", "Al", "Al", "Al", "Al", "Al", "Al", "Al", "Al", "Al", "Al", "Al", "Al", "Ru", "Ru", "Ru", "Ru", "Ru", "Ru", "Ru", "Ru", "Ru", "Ru", "Ru", "Ru", "Al", "Al", "Al", "Al", "Al", "Al", "Al", "Al", "Al", "Al", "Al", "Al", "Ru", "Ru", "Ru", "Ru", "Ru", "Ru", "Ru", "Ru", "Ru", "Ru", "Ru", "Ru", "Al", "Al", "Al", "Al", "Al", "Al", "Al", "Al", "Al", "Al", "Al", "Al", "Ru", "Ru", "Ru", "Ru", "Ru", "Ru", "Ru", "Ru", "Ru", "Ru", "Ru", "Ru", "Al", "Al", "Al", "Al", "Al", "Al", "Al", "Al", "Al", "Al", "Al", "Al", "Ru", "Ru", "Ru", "Ru", "Ru", "Ru", "Ru", "Ru", "Ru", "Ru", "Ru", "Ru"], "positions_angstrom": [[-3.513, -0.291, 5.623], [-17.538, -0.291, 5.623], [-10.526, -0.291, 5.623], [-11.383, 4.711, 5.773], [-15.232, -2.286, 5.773], [-8.219, -2.286, 5.773], [-11.822, 1.266, 5.622], [-4.809, 1.266, 5.622], [-18.834, 1.266, 5.622], [-13.462, 4.571, 5.5], [-17.311, -2.426, 5.5], [-10.298, -2.426, 5.5], [-5.278, -2.539, 6.158], [-8.442, 4.457, 6.158], [-12.291, -2.539, 6.158], [-13.206, 2.601, 6.373], [-6.193, 2.601, 6.373], [-10.042, -4.396, 6.373], [-9.911, 6.001, 6.308], [-13.76, -0.995, 6.308], [-6.747, -0.995, 6.308], [-8.292, 2.38, 6.342], [-12.141, -4.617, 6.342], [-15.304, 2.38, 6.342], [-10.363, 2.369, 6.717], [-14.212, -4.628, 6.717], [-7.2, -4.628, 6.717], [-8.231, 0.372, 6.924], [-1.218, 0.372, 6.924], [-15.243, 0.372, 6.924], [-12.348, 0.063, 7.44], [-5.336, 0.063, 7.44], [-19.361, 0.063, 7.44], [-3.042, -1.857, 7.73], [-17.068, -1.857, 7.73], [-10.055, -1.857, 7.73], [-10.394, 4.931, 8.267], [-14.243, -2.066, 8.267], [-7.23, -2.066, 8.267], [-15.178, 3.022, 8.517], [-8.165, 3.022, 8.517], [-12.014, -3.974, 8.517], [-10.246, 2.855, 8.732], [-14.095, -4.141, 8.732], [-7.082, -4.141, 8.732], [-1.654, -0.592, 8.719], [-15.679, -0.592, 8.719], [-8.666, -0.592, 8.719], [-12.328, 2.727, 8.983], [-5.315, 2.727, 8.983], [-9.164, -4.27, 8.983], [-10.08, 0.824, 9.302], [-3.067, 0.824, 9.302], [-17.092, 0.824, 9.302], [-13.748, 4.201, 9.532], [-6.735, 4.201, 9.532], [-10.584, -2.795, 9.532], [-12.166, 0.703, 9.532], [-5.153, 0.703, 9.532], [-19.178, 0.703, 9.532], [-14.246, 0.578, 9.719], [-7.228, 0.573, 9.68], [-11.093, -6.413, 9.737], [-5.04, -1.372, 10.053], [-19.058, -1.363, 10.067], [-12.061, -1.366, 10.096], [-12.252, 5.315, 10.496], [-16.131, -1.632, 10.527], [-9.106, -1.678, 10.488], [-10.075, 3.558, 10.719], [-13.91, -3.373, 10.706], [-6.914, -3.478, 10.735], [-14.241, 3.178, 11.223], [-7.193, 3.19, 11.271], [-11.03, -3.803, 11.258], [-12.003, 1.292, 11.583], [-4.946, 1.282, 11.498], [-18.998, 1.232, 11.578], [-14.123, 1.07, 11.685], [-7.075, 1.08, 11.625], [-10.928, -5.928, 11.708], [-14.079, 3.87, 13.322], [-6.976, 3.685, 13.527], [-10.873, -3.124, 13.492], [-9.177, 0.962, 11.913], [-2.197, 0.951, 11.989], [-16.23, 0.998, 11.981], [-10.091, 6.014, 12.369], [-13.979, -0.933, 12.403], [-6.897, -0.994, 12.226], [-10.546, 2.406, 12.571], [-3.553, 2.443, 12.472], [-7.465, -4.669, 12.774], [-2.004, -1.038, 12.589], [-16.063, -0.978, 12.696], [-9.002, -0.994, 12.542], [-4.089, -1.124, 12.669], [-18.136, -1.32, 12.724], [-11.014, -1.107, 13.054], [-12.017, 3.863, 12.946], [-15.832, -3.137, 12.951], [-8.852, -3.075, 12.898], [-9.047, 3.568, 13.328], [-12.985, -3.418, 13.359], [-5.961, -3.333, 13.276], [-13.878, 1.81, 13.606], [-6.696, 1.555, 13.582], [-10.798, -5.228, 13.585], [-34.809, -0.048, 15.511], [-31.186, 2.455, 15.554], [-38.28, -2.221, 15.422], [-33.105, -2.204, 15.61], [-29.578, 0.102, 15.414], [-25.786, 2.36, 15.467], [-31.365, -4.506, 15.884], [-27.982, -2.231, 15.479], [-24.25, 0.006, 15.357], [-36.581, 2.309, 15.604], [-32.764, 4.745, 15.547], [-39.869, 0.14, 15.262], [-37.248, -0.015, 14.652], [-33.702, 2.313, 15.629], [-30.21, 4.947, 15.38], [-35.672, -2.358, 15.243], [-32.22, 0.134, 15.241], [-28.629, 2.537, 15.568], [-33.933, -4.675, 15.501], [-30.588, -2.22, 15.345], [-26.869, 0.016, 15.269], [-28.927, -4.538, 14.99], [-25.162, -2.387, 15.238], [-21.498, 0.106, 15.42], [-36.552, -1.092, 17.53], [-32.879, 1.238, 17.684], [-29.341, 3.652, 17.661], [-34.94, -3.421, 17.564], [-31.304, -1.03, 17.55], [-27.641, 1.234, 17.574], [-33.238, -5.76, 17.665], [-29.647, -3.392, 17.573], [-26.056, -1.094, 17.556], [-38.178, 1.25, 17.559], [-34.601, 3.613, 17.612], [-30.975, 5.937, 17.654], [-35.563, 1.248, 17.593], [-31.924, 3.625, 17.617], [-39.162, -1.07, 17.481], [-33.954, -1.066, 17.604], [-30.269, 1.285, 17.588], [-26.686, 3.589, 17.536], [-32.308, -3.37, 17.679], [-28.704, -1.067, 17.536], [-25.039, 1.226, 17.542], [-27.06, -3.402, 17.563], [-23.44, -1.059, 17.552], [-30.552, -5.79, 17.624], [-34.743, 0.094, 19.705], [-31.122, 2.426, 19.705], [-38.363, -2.238, 19.705], [-33.104, -2.238, 19.705], [-29.484, 0.094, 19.705], [-25.863, 2.426, 19.705], [-31.465, -4.57, 19.705], [-27.844, -2.238, 19.705], [-24.224, 0.094, 19.705], [-36.382, 2.426, 19.705], [-32.761, 4.758, 19.705], [-40.002, 0.094, 19.705], [-37.373, 0.094, 19.705], [-33.752, 2.426, 19.705], [-30.132, 4.758, 19.705], [-35.734, -2.238, 19.705], [-32.113, 0.094, 19.705], [-28.493, 2.426, 19.705], [-34.095, -4.57, 19.705], [-30.474, -2.238, 19.705], [-26.854, 0.094, 19.705], [-28.835, -4.57, 19.705], [-25.215, -2.238, 19.705], [-21.594, 0.094, 19.705], [-36.553, -1.072, 21.81], [-32.933, 1.26, 21.81], [-29.312, 3.592, 21.81], [-34.914, -3.404, 21.81], [-31.294, -1.072, 21.81], [-27.673, 1.26, 21.81], [-33.275, -5.736, 21.81], [-29.655, -3.404, 21.81], [-26.034, -1.072, 21.81], [-38.192, 1.26, 21.81], [-34.572, 3.592, 21.81], [-30.951, 5.925, 21.81], [-35.562, 1.26, 21.81], [-31.942, 3.592, 21.81], [-39.183, -1.072, 21.81], [-33.924, -1.072, 21.81], [-30.303, 1.26, 21.81], [-26.683, 3.592, 21.81], [-32.284, -3.404, 21.81], [-28.664, -1.072, 21.81], [-25.044, 1.26, 21.81], [-27.025, -3.404, 21.81], [-23.405, -1.072, 21.81], [-30.646, -5.736, 21.81]]}, "run_times": ["search of a film's placings with PET-MAD (204 atoms): 165 s on 16 vCPUs (AMD EPYC).", "r²SCAN+rVV10 relaxation of a slab, 5 runs (96 to 204 atoms): 49 to 620 s each on 16 vCPUs (AMD EPYC)."]}